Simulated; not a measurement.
{"material": "amorphous SiO₂/largely crystalline HfO₂ with an oxide layer of 75% Nb and 25% La", "family": "dipole layers between amorphous silica and largely crystalline hafnia", "design": {"dopant": "Nb", "codopant": "La", "share": 25}, "added_cations_1e14_per_cm2": {"La": 1.81, "Nb": 5.44}, "method": "Learned potentials made this structure. NEP89 quenched the two films, and PET-MAD relaxed them, and then, with every mass set to 25 u, melted the middle of the stack at 5000 K, held it at 3200 K for 4.5 ps, cooled it to 1400 K in 9 ps and then to 100 K, and relaxed it. r²SCAN at 500 eV (PAW, Γ point, dipole correction) then relaxed it for up to 12 steps, towards 0.12 eV/Å. Atoms tagged 0 stayed where the potentials put them, and those tagged 2 moved as one body. The undoped stacks' and crystalline oxides' values were calculated beforehand in the DFT code, with the same PAW files. A threshold shift is the vacuum step of a blank, which is the same stack with a layer of HfO₂, less this stack's.", "check_against_measurements": "This method missed its check: for six elements, differences between mean shifts were 0.32 V off, where 0.25 was allowed and predicting no change gives 0.44. That supports a large change's direction, and not its size. The other quantities are unchecked. No measured shift was compared for Nb.", "limits": "There is no silicon channel, gate metal or fixed charge, and the layer was put at the interface by hand. The potentials have no explicit long-range electrostatics. PET-MAD's energies favour large dipoles more than r²SCAN's do, so it probably exaggerates differences between layers. The slab's free faces can set its gap. The melt's height is fixed by an assumed volume for each oxide, which the added thickness mostly repeats.", "note": "This is one small glass. Its step scatters from glass to glass by 0.6 to 1.2 V, depending on the layer, so only the mean of many is a prediction. A state's shares are as the DFT code divides it among the atoms, and another division would give other shares.", "zero_of_the_shifts": "The blank only adds HfO₂ to HfO₂, which should shift nothing, yet its vacuum step lies 0.26 ± 0.05 V from that of the stack with no layer, for an unknown cause. So the zero of these shifts is unsure by about that much, and those from the blank were mostly more negative than the measured ones. This layer's mean shift is negative from the blank and positive from the stack with no layer, so the calculation doesn't show which way it moves a threshold.", "threshold_shift_of_all_cells_V": {"mean": -0.256, "standard_error": 0.071, "cells": 127, "mean_from_the_stack_with_no_layer": 0.009}, "r2SCAN": {"vacuum_step_hafnia_less_silica_eV": -1.807, "slab_gap_eV": 3.281, "highest_filled_state_shares": {"Si": 0.02, "O": 0.96, "Hf": 0.01, "Nb": 0.0, "La": 0.01}, "lowest_empty_state_shares": {"Si": 0.0, "O": 0.32, "Hf": 0.07, "Nb": 0.6, "La": 0.0}, "threshold_shift_V": 0.403, "largest_force_left_eV_per_angstrom": 0.291, "dopants": {"La": {"effective_coordination_number": 3.82, "oxygen_bond_angstrom": 2.303, "share_of_its_oxygens_on_Si": 0.75, "share_of_its_oxygens_on_Hf": 0.38}, "Nb": {"effective_coordination_number": 4.57, "oxygen_bond_angstrom": 1.915, "share_of_its_oxygens_on_Si": 0.04, "share_of_its_oxygens_on_Hf": 0.82}}, "Si_O_Si_bridges": 44, "oxygens_on_one_Si": 8, "O_O_bonds": 0}, "structure_from_the_learned_potentials": {"cell_angstrom": [10.5, 10.5, 30.0], "elements": "Si O Si O O Si Si O Si O O O O Si O Si O O O O Si O Si O O Si Si Si O O O O Si O O Si O O O Si O O O Si O Si O O O O O O O Si Si O O O O O O O Si Si Si O Si O O Si O O O Hf O O O Hf Hf O Hf O O O O O O O O O O Hf O O O Hf O O O Hf O O O O O Hf O O O Hf O Hf O Hf Hf O Hf O O O O O Hf Hf O Hf Hf O O O Hf O Hf Hf O O Hf O O O Hf O Hf Hf O O O O O Nb O O O O Nb La La Nb O O Nb O O Nb O O Nb O O O", "tags": "00001100011011111111101000011110101011010100110101001100111000000000110012211121221212212221111111212211222122122122121112221111221221122122211111111111111111111111111111", "positions_angstrom": [[4.75, 7.036, 8.813], [2.42, 5.132, 6.067], [0.911, 1.338, 6.332], [9.968, 1.146, 5.563], [8.463, 0.638, 12.197], [7.342, 5.66, 9.481], [4.015, 5.354, 6.445], [6.361, 6.863, 9.023], [9.177, 10.267, 5.996], [10.129, 7.885, 9.998], [5.735, 0.222, 11.919], [8.077, 5.046, 8.166], [0.23, 2.088, 12.117], [4.294, 0.57, 11.198], [6.51, 4.53, 10.35], [9.012, 7.542, 11.154], [3.167, 4.4, 10.342], [7.849, 8.667, 11.407], [4.548, 0.732, 9.603], [1.839, 8.98, 9.725], [1.787, 4.728, 9.531], [4.184, 5.686, 8.054], [1.782, 9.222, 11.348], [8.884, 2.545, 8.278], [4.571, 6.675, 5.657], [6.017, 2.934, 6.42], [1.333, 4.062, 6.661], [7.06, 1.104, 11.514], [9.344, 7.328, 12.751], [7.438, 4.575, 17.07], [3.201, 9.998, 11.645], [9.097, 10.41, 7.636], [0.563, 3.664, 12.022], [2.568, 8.235, 5.676], [3.744, 2.02, 11.67], [8.727, 3.839, 7.304], [0.504, 10.048, 11.939], [7.079, 1.187, 9.894], [7.56, 3.459, 6.215], [6.509, 6.035, 14.04], [10.188, 4.301, 6.667], [6.762, 2.573, 12.1], [1.618, 2.688, 5.826], [0.97, 7.788, 9.029], [1.583, 6.297, 9.205], [10.002, 0.757, 11.614], [4.386, 8.223, 7.753], [10.013, 4.5, 12.814], [6.209, 0.022, 7.672], [9.811, 0.764, 10.034], [0.701, 8.116, 7.494], [10.209, 9.089, 5.476], [0.603, 4.138, 10.462], [3.432, 3.576, 11.715], [6.171, 10.5, 6.042], [0.667, 1.459, 7.932], [8.409, 6.16, 10.554], [5.481, 5.326, 15.058], [4.152, 7.238, 10.28], [5.818, 1.536, 5.58], [7.659, 10.104, 5.466], [1.819, 3.884, 8.182], [4.148, 8.184, 6.13], [5.887, 1.155, 8.781], [1.2, 8.951, 6.19], [4.926, 4.071, 6.027], [9.696, 1.158, 8.522], [5.078, 9.391, 5.54], [2.116, 3.887, 12.61], [6.356, 4.096, 11.894], [1.77, 10.483, 6.202], [5.759, 2.565, 7.99], [4.28, 7.859, 20.78], [4.367, 2.556, 24.11], [0.366, 9.56, 22.522], [6.841, 4.344, 20.824], [3.976, 6.186, 18.994], [5.432, 9.542, 20.325], [7.033, 7.806, 23.007], [5.913, 7.246, 13.132], [4.369, 6.055, 24.109], [3.224, 0.807, 24.532], [2.114, 2.456, 19.044], [5.666, 7.805, 24.479], [1.424, 6.125, 19.101], [0.369, 6.058, 22.521], [5.617, 9.559, 22.523], [9.417, 9.464, 18.89], [0.414, 4.306, 24.476], [8.143, 2.556, 22.718], [8.145, 6.057, 22.716], [2.813, 4.484, 18.926], [6.798, 7.824, 20.792], [9.279, 6.05, 18.861], [1.576, 4.338, 20.816], [5.369, 6.056, 20.456], [3.59, 8.645, 14.836], [1.481, 0.795, 20.945], [8.473, 4.307, 24.529], [2.83, 7.835, 19.291], [5.614, 2.558, 22.523], [3.225, 7.807, 24.531], [4.16, 9.302, 18.705], [1.525, 7.914, 20.886], [0.364, 2.555, 22.519], [9.618, 2.555, 24.106], [3.222, 4.307, 24.534], [4.002, 0.399, 16.854], [5.664, 4.306, 24.479], [9.621, 9.556, 24.11], [6.72, 0.733, 20.87], [9.618, 6.055, 24.107], [0.417, 0.808, 24.478], [8.093, 4.344, 19.07], [1.782, 4.307, 23.006], [2.895, 9.558, 22.719], [8.143, 7.804, 19.129], [5.617, 6.056, 22.522], [6.369, 9.422, 14.915], [2.652, 7.566, 17.209], [9.584, 4.34, 20.625], [8.475, 0.808, 24.534], [4.369, 9.557, 24.108], [7.032, 0.807, 23.008], [1.451, 6.503, 14.787], [0.27, 9.649, 20.423], [5.013, 9.119, 16.204], [10.153, 3.311, 15.607], [2.892, 2.558, 22.721], [2.896, 6.056, 22.719], [5.587, 2.547, 20.42], [5.665, 0.808, 24.481], [1.781, 0.806, 23.004], [7.659, 8.534, 13.44], [0.57, 9.125, 16.178], [8.144, 9.557, 22.726], [1.784, 7.807, 23.005], [9.546, 0.974, 20.403], [8.475, 7.804, 24.533], [0.416, 7.808, 24.477], [7.031, 4.307, 23.005], [6.692, 6.044, 18.899], [8.085, 0.7, 19.053], [0.462, 2.54, 20.406], [4.33, 4.12, 20.361], [1.479, 1.159, 17.009], [7.06, 2.505, 18.99], [9.57, 7.705, 20.659], [5.483, 7.319, 16.861], [5.762, 5.418, 16.996], [4.756, 4.336, 12.31], [8.986, 9.553, 14.572], [1.82, 7.879, 12.197], [1.729, 4.268, 17.182], [0.587, 2.833, 17.051], [3.714, 6.839, 12.389], [9.783, 5.557, 14.636], [1.984, 8.012, 15.617], [7.14, 4.916, 13.038], [8.586, 0.664, 17.077], [0.068, 6.014, 20.411], [8.374, 8.041, 17.047], [1.704, 9.675, 18.907], [2.935, 0.6, 18.332], [7.745, 6.802, 14.733], [9.834, 2.945, 18.557], [9.211, 9.53, 16.384], [4.338, 1.067, 19.754], [4.524, 4.196, 17.589], [6.843, 9.562, 18.858]]}, "structure_after_r2SCAN": {"cell_angstrom": [10.5, 10.5, 30.0], "elements": "Si O Si O O Si Si O Si O O O O Si O Si O O O O Si O Si O O Si Si Si O O O O Si O O Si O O O Si O O O Si O Si O O O O O O O Si Si O O O O O O O Si Si Si O Si O O Si O O O Hf O O O Hf Hf O Hf O O O O O O O O O O Hf O O O Hf O O O Hf O O O O O Hf O O O Hf O Hf O Hf Hf O Hf O O O O O Hf Hf O Hf Hf O O O Hf O Hf Hf O O Hf O O O Hf O Hf Hf O O O O O Nb O O O O Nb La La Nb O O Nb O O Nb O O Nb O O O", "tags": "00001100011011111111101000011110101011010100110101001100111000000000110012211121221212212221111111212211222122122122121112221111221221122122211111111111111111111111111111", "positions_angstrom": [[4.75, 7.036, 8.813], [2.42, 5.132, 6.067], [0.911, 1.338, 6.332], [9.968, 1.146, 5.563], [8.468, 0.625, 12.196], [7.352, 5.669, 9.475], [4.015, 5.354, 6.445], [6.361, 6.863, 9.023], [9.177, 10.267, 5.996], [10.06, 7.969, 9.818], [5.74, 0.303, 11.932], [8.077, 5.046, 8.166], [0.184, 2.136, 12.203], [4.311, 0.652, 11.202], [6.519, 4.567, 10.368], [9.044, 7.602, 11.019], [3.181, 4.424, 10.331], [7.88, 8.694, 11.344], [4.543, 0.759, 9.602], [1.864, 8.925, 9.777], [1.783, 4.72, 9.544], [4.184, 5.686, 8.054], [1.836, 9.239, 11.381], [8.884, 2.545, 8.278], [4.571, 6.675, 5.657], [6.017, 2.934, 6.42], [1.333, 4.062, 6.661], [7.065, 1.169, 11.529], [9.661, 7.515, 12.522], [8.618, 5.358, 16.961], [3.231, 10.064, 11.641], [9.097, 10.41, 7.636], [0.585, 3.7, 12.087], [2.568, 8.235, 5.676], [3.797, 2.106, 11.68], [8.727, 3.839, 7.304], [0.55, 10.092, 11.899], [7.072, 1.223, 9.907], [7.56, 3.459, 6.215], [6.944, 6.211, 14.095], [10.188, 4.301, 6.667], [6.818, 2.648, 12.127], [1.618, 2.688, 5.826], [0.97, 7.788, 9.029], [1.532, 6.284, 9.228], [10.026, 0.798, 11.625], [4.386, 8.223, 7.753], [10.114, 4.612, 12.912], [6.209, 0.022, 7.672], [9.818, 0.829, 10.051], [0.701, 8.116, 7.494], [10.209, 9.089, 5.476], [0.622, 4.114, 10.504], [3.465, 3.661, 11.725], [6.171, 10.5, 6.042], [0.667, 1.459, 7.932], [8.44, 6.186, 10.526], [6.191, 5.54, 15.366], [4.165, 7.262, 10.277], [5.818, 1.536, 5.58], [7.659, 10.104, 5.466], [1.819, 3.884, 8.182], [4.148, 8.184, 6.13], [5.887, 1.155, 8.781], [1.2, 8.951, 6.19], [4.926, 4.071, 6.027], [9.696, 1.158, 8.522], [5.078, 9.391, 5.54], [2.151, 3.908, 12.638], [6.385, 4.174, 11.927], [1.77, 10.483, 6.202], [5.759, 2.565, 7.99], [5.514, 8.568, 20.572], [5.631, 3.32, 23.935], [1.631, 10.324, 22.347], [8.11, 5.088, 20.63], [5.318, 6.856, 18.688], [6.66, 10.324, 20.156], [8.297, 8.57, 22.832], [6.216, 7.457, 13.345], [5.634, 6.818, 23.934], [4.488, 1.57, 24.357], [3.386, 3.183, 18.951], [6.93, 8.568, 24.305], [2.757, 6.834, 18.946], [1.633, 6.822, 22.347], [6.881, 10.322, 22.349], [10.627, 10.175, 18.743], [1.678, 5.07, 24.302], [9.407, 3.32, 22.544], [9.409, 6.82, 22.542], [4.132, 5.156, 18.976], [8.043, 8.582, 20.679], [10.604, 6.806, 18.707], [2.81, 5.084, 20.673], [6.634, 6.81, 20.322], [4.262, 9.18, 14.544], [2.724, 1.53, 20.777], [9.737, 5.07, 24.355], [4.089, 8.534, 19.1], [6.878, 3.321, 22.348], [4.489, 8.571, 24.356], [5.416, 9.999, 18.497], [2.778, 8.64, 20.698], [1.628, 3.319, 22.344], [10.883, 3.319, 23.932], [4.487, 5.071, 24.36], [5.11, 1.03, 16.633], [6.929, 5.069, 24.304], [10.886, 10.319, 23.935], [7.934, 1.525, 20.654], [10.882, 6.819, 23.932], [1.681, 1.571, 24.304], [9.418, 5.089, 18.928], [3.046, 5.07, 22.831], [4.159, 10.321, 22.545], [9.381, 8.519, 19.034], [6.882, 6.82, 22.347], [6.987, 9.866, 14.721], [3.854, 8.521, 16.997], [10.838, 5.12, 20.523], [9.74, 1.572, 24.359], [5.633, 10.32, 23.934], [8.296, 1.57, 22.834], [2.217, 7.019, 14.9], [1.505, 10.394, 20.243], [5.708, 9.552, 16.086], [11.572, 4.183, 15.513], [4.156, 3.321, 22.546], [4.16, 6.819, 22.545], [6.82, 3.402, 20.103], [6.929, 1.572, 24.306], [3.046, 1.569, 22.83], [8.038, 8.761, 13.373], [1.452, 9.898, 15.853], [9.408, 10.32, 22.551], [3.048, 8.57, 22.831], [10.811, 1.737, 20.14], [9.739, 8.567, 24.358], [1.68, 8.571, 24.303], [8.295, 5.07, 22.831], [8.0, 6.82, 18.815], [9.291, 1.374, 18.846], [1.7, 3.27, 20.244], [5.53, 4.994, 20.555], [2.705, 1.918, 16.911], [8.474, 3.252, 18.839], [10.826, 8.438, 20.542], [6.583, 7.872, 16.696], [6.88, 6.017, 17.106], [4.779, 4.442, 12.34], [9.596, 9.731, 14.35], [1.984, 7.946, 12.309], [3.388, 4.951, 17.056], [2.036, 3.689, 16.92], [4.051, 7.135, 12.447], [10.481, 6.12, 14.401], [2.784, 8.621, 15.492], [7.196, 5.053, 12.99], [9.523, 1.216, 16.823], [1.356, 6.774, 20.252], [9.482, 8.596, 16.937], [2.957, 10.386, 18.768], [4.161, 1.307, 18.166], [8.275, 6.994, 14.588], [11.232, 3.854, 18.38], [10.066, 10.086, 16.064], [5.602, 1.794, 19.54], [6.138, 4.534, 18.175], [8.068, 10.238, 18.748]]}, "run_times": ["melt and quench of 2 cells with the learned potential PET-MAD, 64 runs (170 atoms): 2,543 to 5,488 s each on 4 vCPUs (AMD EPYC, Intel Xeon).", "r²SCAN relaxation, 128 runs (170 atoms): 110 to 845 s each on 16 vCPUs (AMD EPYC, Intel Xeon).", "HSE06 single point, 4 runs (170 atoms): 463 to 545 s each on 16 vCPUs (AMD EPYC)."]}